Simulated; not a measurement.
{"formula": "La3Pd2Au", "space_group": "R-3c", "property": "Mössbauer parameters", "of": {"nucleus": "197Au"}, "method": {"name": "r²SCAN", "program": "dft", "known_error": "Those of linear gold(I) were 11 to 38% too small, and those of square-planar gold(III) up to 1.9 mm/s off, most of all where the measured one is near zero."}, "notes": ["Spin–orbit coupling is left out, which can move the gradients at and beside Au. In our tests it moved some heavy elements' by next to nothing, and Bi's in Bi₂Se₃ by over half.", "The line was fitted to shifts from −1.47 to +2.45 mm/s, so one outside that range may be further off."], "values": {"sites": {"Au": {"isomer_shift_mm_per_s": null, "quadrupole_splitting_mm_per_s": -2.44, "Vzz_1e21_V_per_m2": -23.1, "asymmetry": 0, "Vzz_axis": "along c (towards a neighbouring Pd)"}}}, "structure": {"cell": {"a": 7.707, "c": 19.823}, "sites": [["La", "18e", 0.2986, 0, 0.25], ["Pd", "12c", 0, 0, 0.1468], ["Au", "6b", 0, 0, 0]], "relaxed_in": "r²SCAN", "starting_structure": "a calculated one from the Alexandria database"}, "ground_state": {"method": "r²SCAN", "program": "dft", "energy_above_hull_meV_per_atom": 102, "magnetic_order": "none"}, "notes_on_the_results": {"notes": ["The parameters are for atoms at rest. Velocities are for the γ ray of 77.3 keV. The splitting has the sign of eQVzz, for the ground level's tabulated quadrupole moment Q of +547 mb (Stone, IAEA, INDC(NDS)-0833, 2021).", "At Au the isomer shift comes out as +7.63 mm/s.", "By Löwdin's projections in the DFT code, Au's d orbitals hold 9.60 electrons, and dxy + dx²−y² − (dxz + dyz)/2 − dz² is 0.00, with z along the axis of Vzz. These counts move charge from anions to cations, so they compare only between sites with like neighbours, and to about 0.03 electron. A positive imbalance makes Vzz more positive, but uneven p orbitals, which aren't counted, often outweigh it.", "The isomer shift is against a source in Pt, from the density at the nucleus by a straight line that is fitted to the measured shifts of 12 sites. It misses those by nearly a fifth of their range, so the shift isn't given as a value."]}, "run_times": {"this_property": ["r²SCAN single point with electric field gradients (12 atoms, 700 k-points): 2.7 min on 4 vCPUs (Intel Xeon).", "r²SCAN single point with electric field gradients on a coarser k-mesh as a check (12 atoms, 320 k-points): 70 s on 4 vCPUs (Intel Xeon).", "r²SCAN single point (12 atoms, 320 k-points): 74 s on 4 vCPUs (Intel Xeon).", "Together these used 21 vCPU-minutes."]}}